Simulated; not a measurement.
{"title": "Diffusion of Mg through Nb₂N, by Nb vacancies", "series": ["Guests in Nb₂N, on the Nb site", "Mg in conducting nitrides, on a metal's site"], "method": "Plane-wave PAW DFT in our DFT code, in a neutral periodic cell of the ideal crystal, of fixed size, at 0 K, with no zero-point energy or spin–orbit coupling. The learned potential PET-OMat-S 1.0 proposed starting structures, and gives none of the values. r²SCAN relaxed them with quicker settings: a 2×2×2 k-mesh, a smearing of 0.2 eV, coarser grids, larger cores for a host's late metals, and plane waves that fade out around 390 eV. r²SCAN's energies are single points at those structures, on a 6×6×6 mesh (interpolated from a coarser one) with that cutoff at 510 eV and a search for lower electronic and magnetic states, and are extrapolated from a smearing of 0.1 eV to none. PBEsol, RPBE and optB86b-vdW gave single points on the coarse mesh, with spin only where r²SCAN has moments and with those structures stretched to each one's own lattice, and take r²SCAN's correction for the mesh.", "search": "The potential found 24 forms and tried 84 paths between them. r²SCAN then made 22 relaxations, screened the saddles that could matter by single points, and made 20 climbing-image elastic bands, from bent starts. No saddle's vibrations were calculated. The search allows one vacancy, within 5.5 Å of the guest, and at most one host atom on a wrong site, so it leaves out clusters of vacancies. This is diffusion through the perfect lattice, while in a real film grain boundaries are often much faster.", "definitions": "The migration barrier is the highest saddle of the lowest path found on which the guest can travel without end, over the defect's lowest form. The pair has to travel as a whole, so the vacancy must also get round the guest, or leave it and come back. A binding energy is positive where the two attract. The activation energies are the highest saddle over the lone guest on its site, with and without the cost of making the vacancy, and hold at low temperature while few guests are paired. But where a vacancy costs less than the binding energy, most guests on these sites are paired in equilibrium, so the one with equilibrium vacancies counts from the pair, and equals the migration barrier. Clusters aren't allowed for. A guest that prefers another sort of site has to pay that difference too. A removed host atom goes to a reservoir at either of two limits. Each is where the host meets that pure element (body-centred cubic Nb; N₂ gas) or, if that comes first, where the other element's vacancies cost nothing. Each method has its own limits, which are named as in r²SCAN. These are outer bounds, which ignore antisites, the host's other compounds and any that the guest would form. A relaxation volume is by how much the defect would swell the crystal at a fixed shape (which the bulk modulus also assumes), and directions are on the conventional cell's three axes.", "known_errors": "Against measurements, the main method's activation energies with equilibrium vacancies, taken at a pure element's chemical potential or midway between the two and not at these records' narrower limits, were 51% off on average (2.25 eV, and at worst 101% too high, for Mo in MoSi₂) for 10 cases in TiC, ZrC, NbC, NiAl, MoSi₂, TiSi₂, CoSi₂ and TiN, and 9 were too high. That misses our mark for the values. The other functionals erred alike. The cell's size and the search's limits explain a part. The rest, which wasn't tested, is probably that real samples are off stoichiometry, and diffuse by clusters of defects or along boundaries. So diffusion in a real film may be many decades faster. The barrier wasn't checked apart from the other terms. In tests, a final mesh 1.6 times as dense moved 9 barriers by 0.01 eV on average (0.4% of their size, and 0.03 eV at most), and 21 vacancies' formation energies by 0.03 eV on average (1.4% of their size, and 0.13 eV at most). Cells of twice the size moved 14 barriers by 0.09 eV on average (3.0% of their size, and 0.39 eV at most), and 12 vacancies' formation energies by 0.07 eV on average (2.3% of their size, and 0.29 eV at most). VASP in our DFT code's place moved 7 barriers by 0.01 eV on average (0.3% of their size, and 0.02 eV at most), and 4 vacancies' formation energies by 0.01 eV on average (0.3% of their size, and 0.02 eV at most). The search can miss a lower path or form. Of 53 routes that a test searched again, twice as hard and with other potentials, 4 ended with a saddle or a resting form over 0.1 eV lower, and 2 with one that much higher, by up to 23% of the barrier. Binding energies are less sure in proportion. The denser mesh moved 7 of them by 0.03 eV on average (9% of their size, and 0.06 eV at most), and the larger cells moved 10 by 0.04 eV (10%, and 0.14 eV at most).", "host": {"name": "Nb₂N", "structure": "ε-Fe₂N type, a hexagonal metal with half its octahedral holes filled", "space_group": "P-31m (162)", "r²SCAN lattice constants, Å": [5.304, 5.304, 4.977], "r²SCAN bulk modulus, GPa": 270, "supercell": "108 sites, at least 11.72 Å from their images", "formation energy, eV per atom": {"r²SCAN": -1.05, "PBEsol": -1.07, "RPBE": -0.81, "optB86b-vdW": -1.05}, "r²SCAN mean Bader charges, e": {"Nb": 0.89, "N": -1.78}, "r²SCAN chemical potentials, in eV from the pure elements'": {"Nb-rich": {"Nb": 0.0, "N": -3.15}, "N-rich": {"Nb": -1.58, "N": 0.0}}}, "values": {"migration barrier, eV": {"r²SCAN": 3.26, "PBEsol": 3.34, "RPBE": 3.11, "optB86b-vdW": 3.21}, "vacancy's formation energy, eV": {"against pure Nb": {"r²SCAN": 2.93, "PBEsol": 3.18, "RPBE": 2.66, "optB86b-vdW": 3.1}, "Nb-rich": {"r²SCAN": 2.93, "PBEsol": 3.18, "RPBE": 2.66, "optB86b-vdW": 3.1}, "N-rich": {"r²SCAN": 1.35, "PBEsol": 1.58, "RPBE": 1.44, "optB86b-vdW": 1.52}}, "activation energy with equilibrium vacancies, eV": {"Nb-rich": {"r²SCAN": 6.13, "PBEsol": 6.43, "RPBE": 5.7, "optB86b-vdW": 6.23}, "N-rich": {"r²SCAN": 4.55, "PBEsol": 4.82, "RPBE": 4.48, "optB86b-vdW": 4.65}}, "binding energy of the lowest pair, eV": {"r²SCAN": 0.06, "PBEsol": 0.1, "RPBE": 0.07, "optB86b-vdW": 0.08}, "activation energy at a fixed concentration of vacancies, eV": {"r²SCAN": 3.2, "PBEsol": 3.24, "RPBE": 3.04, "optB86b-vdW": 3.13}, "r²SCAN binding energy of a pair 4.98 Å apart, partly with the quicker settings, eV": -0.05, "the path's highest hop that moves the guest": {"in which": "the guest moves 2.97 Å", "its top over the lowest pair, eV": {"r²SCAN": 1.54, "PBEsol": 1.53, "RPBE": 1.41, "optB86b-vdW": 1.47}}, "directions": "That barrier is for travel within the (0 0 1) plane or any equivalent. A vacancy that goes further than 5.5 Å from the guest wasn't tried, and might open more directions at that barrier.", "migration barrier in all three dimensions (an upper bound), eV": {"r²SCAN": 3.74, "PBEsol": 3.76, "RPBE": 3.58, "optB86b-vdW": 3.64}, "agreement": "r²SCAN, PBEsol, RPBE and optB86b-vdW put the migration barrier from 3.11 to 3.34 eV, a spread of 7% of r²SCAN's value."}, "rates": {"about": "Each is log₁₀ of a rate in s⁻¹, as ν exp(−E/kT) with that functional's energy. ν is 4.3 THz, the frequency in a sine-shaped well of the limiting hop's r²SCAN height, length and mass. That leaves out the entropy and the number of equivalent hops, which can add two or more decades, and an error of 0.1 eV is 0.75 decades at 400 °C.", "one pair's passages over the highest saddle": {"100 °C": {"r²SCAN": -31.4, "PBEsol": -32.5, "RPBE": -29.3, "optB86b-vdW": -30.8}, "400 °C": {"r²SCAN": -11.7, "PBEsol": -12.4, "RPBE": -10.6, "optB86b-vdW": -11.4}, "800 °C": {"r²SCAN": -2.7, "PBEsol": -3.1, "RPBE": -2.0, "optB86b-vdW": -2.5}}}, "the lowest form, in r²SCAN": {"form": "The guest is on a site of Nb, 0.03 Å from its centre. Empty site: Nb (3.1 Å from the guest).", "guest's nearest atoms' distances, Å": {"N": [2.18, 2.18, 2.18]}, "guest's Bader charge, e": 1.6, "guest's Bader volume, Å³": 5.8, "guest's moment, μB": 0.0, "relaxation volume, Å³": -4.4, "atoms around the guest (x y z from it, Å)": "N 1.79 -0.02 -1.24; N -0.88 -1.57 -1.24; N -0.87 1.51 1.32; Nb 0.02 3.03 0.06; Nb -2.63 1.50 0.06; Nb 0.89 -1.54 -2.46; Nb 0.92 1.50 -2.49; Nb -1.76 -0.05 -2.49; Nb 2.66 1.50 0.02; Nb -2.63 -1.55 0.02; Nb 2.64 -1.54 0.06; Nb 0.02 -3.06 0.06; Nb -1.75 -0.05 2.52; Nb 0.92 1.49 2.52"}, "the highest saddle, in r²SCAN": {"on a hop in which": "an atom of Nb moves 2.97 Å", "that atom's nearest atoms' distances, Å": {"N": [2.02, 2.41, 2.59], "Nb": [2.59]}, "guest's nearest atoms' distances, Å": {"N": [2.18, 2.2, 2.26]}, "guest's Bader charge, e": 1.63, "guest's Bader volume, Å³": 5.3, "guest's moment, μB": 0.0, "relaxation volume, Å³": -1.2, "atoms around the guest (x y z from it, Å)": "N 1.80 -0.05 -1.24; N -0.93 -1.56 -1.25; N -1.01 1.58 1.26; Nb 2.52 1.60 -0.01; Nb 0.76 1.52 2.46; Nb 0.85 -1.50 -2.48; Nb -1.84 -0.01 2.41; Nb 0.84 1.51 -2.52; Nb 0.85 -1.57 2.49; Nb -0.10 -3.07 0.00; Nb -0.11 3.07 0.01; Nb -1.82 -0.05 -2.51; Nb -2.71 -1.54 -0.02; Nb -2.73 1.52 -0.01"}, "path": {"about": "Energies here are r²SCAN's with the quicker settings, over form A, which is the lowest with the final ones. These hops can be repeated without end, and each round advances the guest by 2.65 Å along [1 1 0] on average.", "forms": {"A": {"energy, eV": 0.0, "form": "The guest is on a site of Nb, 0.03 Å from its centre. Empty site: Nb (3.1 Å from the guest)."}, "B": {"energy, eV": 0.12, "form": "The guest is on a site of Nb, 0.04 Å from its centre. Empty site: Nb (3.0 Å from the guest)."}, "C": {"energy, eV": 0.14, "form": "The guest is on a site of Nb, 0.01 Å from its centre. Empty site: Nb (5.3 Å from the guest)."}, "D": {"energy, eV": 0.18, "form": "The guest is on a site of Nb, 0.01 Å from its centre. Empty site: Nb (4.3 Å from the guest)."}, "E": {"energy, eV": 0.12, "form": "The guest is on a site of Nb, 0.06 Å from its centre. Empty site: Nb (3.0 Å from the guest)."}}, "hops": [{"from": "A", "to": "B", "in which": "an atom of Nb moves 2.99 Å", "top, eV": 3.03}, {"from": "B", "to": "C", "in which": "an atom of Nb moves 2.97 Å", "top, eV": 3.25}, {"from": "C", "to": "D", "in which": "an atom of Nb moves 2.89 Å", "top, eV": 3.03}, {"from": "D", "to": "E", "in which": "an atom of Nb moves 2.9 Å", "top, eV": 3.21}, {"from": "E", "to": "B", "in which": "the guest moves 2.97 Å", "top, eV": 1.57}, {"from": "B", "to": "A", "in which": "an atom of Nb moves 2.99 Å", "top, eV": 3.03}]}, "run_times": ["r²SCAN relaxation of the perfect supercell, in our DFT code (108 atoms): 61 s on 16 vCPUs (AMD EPYC).", "r²SCAN single points at the full cutoff, on the fine mesh with a search for lower electronic states, and on the coarse mesh, in our DFT code, 2 runs (107 to 108 atoms): 606 to 679 s each on 16 vCPUs (AMD EPYC).", "single points in PBEsol, RPBE, optB86b-vdW, in our DFT code, 2 runs (107 to 108 atoms): 134 to 146 s each on 8 vCPUs (AMD EPYC).", "relaxations of a reference crystal or molecule in each functional, in our DFT code, 8 runs (1 to 9 atoms): 6 to 87 s each on 8 vCPUs (AMD EPYC).", "a search for forms and paths with the learned potential PET-OMat-S 1.0, which only proposes structures (107 atoms): 611 s on 8 vCPUs (AMD EPYC).", "a stretch of the search for the lowest path, which is many r²SCAN relaxations and elastic bands, in our DFT code (107 atoms): 430 s on one H100.", "r²SCAN single points at the full cutoff, on the fine mesh with a search for lower electronic states, and on the coarse mesh, in our DFT code, 9 runs (107 to 108 atoms): 31 to 35 s each on one H100.", "single points in PBEsol, RPBE, optB86b-vdW, in our DFT code, 2 runs (107 to 108 atoms): 11 to 40 s each on one H100.", "a search for single sites' forms with the learned potential PET-OMat-S 1.0, which only proposes structures, 2 runs (107 to 108 atoms): 66 to 229 s each on 4 vCPUs (AMD EPYC, Intel Xeon).", "r²SCAN relaxations of one site, in our DFT code, 2 runs (107 to 108 atoms): 133 to 442 s each on 8 vCPUs (AMD EPYC, AMD EPYC 9755)."]}